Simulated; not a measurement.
{"subject": "Diffusion of V along the Σ5 (210)[001] symmetric tilt boundary of Cu (fcc)", "series": ["Solutes and the host's own atoms diffusing along the Σ5 (210)[001] symmetric tilt boundary of Cu (fcc), in which the moving element changes", "Diffusion of V along grain boundaries of Cu (fcc), in which the boundary changes", "Diffusion of V along the Σ5 (210)[001] symmetric tilt boundary of metals, in which the host changes"], "method": "Plane-wave PAW r²SCAN, at a cutoff of 450 eV, with no spin–orbit coupling, zero-point energy, tunnelling or entropy. The periodic cell has 180 sites and one defect, 8.8 Å from its images. Its size is fixed, as are the atoms at its second boundary, 12.3 Å away. The perfect crystal's cell has 108 sites, and meshes that are about as dense. A learned potential proposed the defect's forms and the hops between them, some of several atoms at once, within about 4.5 Å of the boundary. An optimiser of ours then relaxed on r²SCAN's forces the forms that might be lowest, and the forms and saddles of the lowest routes, aiming at 0.03 eV/Å, on 4 k-points and with a Gaussian smearing of 0.25 eV. It passed by those of the host's hops that the potential, corrected by the case's DFT results, put about 0.3 eV or more under their route's top. Hops in which atoms pass from site to site in a ring round the cell were left out. Each relaxed hop was traced from end to end, in steps that move no atom by more than about 1 Å, so a short one may have no points but its ends and its top. No frequencies were calculated. Each energy is a single point on 27 k-points, with a search for lower electronic states, extrapolated from a smearing of 0.15 eV. There the program solves a few k-points and interpolates to the rest, and the search's trials take a coarser mesh. The other methods are such single points on r²SCAN's deciding structures, on 27 k-points, scaled to their own volume of Cu: PBEsol (360 eV, lengths × 0.9964) and RPBE (360 eV, lengths × 1.0269). Lengths, charges and moments are r²SCAN's. A route is a chain of hops that carries V on without end, at least partly along the named direction, and its migration barrier is its highest point over that defect's lowest form. A guest and its vacancy or extra atom travel together, within about half the cell's width, so routes on which they part are left out. Each activation energy counts from the lowest state in its own cell, so where the boundary binds the mover it can have a higher one than the crystal and still carry more. An activation energy adds the cost of forming that defect from the lowest state of V in the same cell, with the host's atoms taken from or given to the perfect crystal.", "known_errors": "In random cases without a gap, a second search, twice as hard and on another potential, changed the easiest direction's value by 0.03 eV on average (2% of the mean value), and by over 0.1 eV in 4 of 32, and the other direction's by 0.02 eV on average (1% of the mean value), and by over 0.1 eV in 3 of 32. In tests, mostly of metals' grain boundaries, a new search in a cell of about twice the area changed the easiest direction's value by 0.15 eV on average (8% of the mean value), and by over 0.1 eV in 7 of 12, and the other direction's by 0.13 eV on average (6% of the mean value), and by over 0.1 eV in 3 of 11. One ordered boundary or interface at 0 K isn't a real one, which is more disordered and has many routes.", "lab_check": "This sort missed its lab check, of activation energies in metals. Differences between guests in one metal were off by 0.41 eV, or 148% of their measured size. Differences between metals' self-diffusion were off by 0.50 eV, or 54% of their measured size. Most guests' measurements are of the triple product, which includes segregation, and were compared with the route's top over the guest in the perfect crystal. The median of three of our higher-energy boundaries stood for a polycrystal. Each was taken in its easiest direction, though a real polycrystal needs the harder ones too.", "clean_boundary": {"method": "r²SCAN", "crystal": "fcc", "sigma": 5, "disorientation_deg": 36.87, "energy_J_m2": 0.999, "excess_volume_A": 0.35, "work_of_separation_J_m2": 2.86, "roomiest_hole_radius_A": 2.02, "roomiest_hole_radius_in_the_bulk_A": 1.79, "repeat_in_coincidence_cells": 1, "found_by": "A search of 1,082 trials on interatomic potentials, ranked by the learned PET-MAD, varied the grains' slide, the boundary's number of atoms and its repeat, at the crystal's composition. r²SCAN relaxed the lowest candidates, and this is the lowest of those that ended soundly, or the simplest that ties with it."}, "in_the_perfect_crystal": [{"defect": "V on a site", "searched": {"PET-MAD": {"starts": 5, "forms": 1}, "r²SCAN": {"forms": 1}}, "forms": [{"form": "A", "V": {"neighbours_A": {"Cu": [2.56, 2.56, 2.56, 2.56, 2.56, 2.56, 2.56, 2.56, 2.56, 2.56, 2.56, 2.56]}, "next_atom_beyond_those_A": 3.57, "Voronoi_volume_A3": 11.9, "from_the_nearest_Cu_site_A": 0.0, "Bader_charge_e": 1.01, "moment_muB": 2.01}, "over_the_lowest_form_eV": {"r²SCAN": 0.0}}], "lowest_form_over_the_lowest_state_of_V_here_eV": {"r²SCAN": 0.0, "PBEsol": 0.0, "RPBE": 0.0}}, {"defect": "V in place of Cu, with one Cu vacancy", "searched": {"PET-MAD": {"starts": 20, "forms": 4, "paths": 25}, "r²SCAN": {"forms": 8, "paths": 3, "further_tops_looked_at": 4}}, "forms": [{"form": "A", "V": {"neighbours_A": {"Cu": [2.56, 2.56, 2.56, 2.56, 2.56, 2.56, 2.56, 2.57, 2.57, 2.57, 2.57, 2.57]}, "next_atom_beyond_those_A": 3.56, "Voronoi_volume_A3": 11.9, "from_the_nearest_Cu_site_A": 0.01, "Bader_charge_e": 1.01, "moment_muB": 2.01}, "emptiest_Cu_site_before_it_was_emptied": {"neighbours_A": {"Cu": [2.53, 2.53, 2.53, 2.53, 2.53, 2.53, 2.53, 2.53, 2.53, 2.53, 2.53, 2.53]}, "next_atom_beyond_those_A": 3.58, "Voronoi_volume_A3": 11.4}, "nearest_atom_to_that_site_now_A": 2.49, "V_to_that_A": 6.69, "over_the_lowest_form_eV": {"r²SCAN": 0.0}}, {"form": "B", "V": {"neighbours_A": {"Cu": [2.55, 2.56, 2.56, 2.56, 2.56, 2.56, 2.57, 2.57, 2.57, 2.57, 2.58, 2.59]}, "next_atom_beyond_those_A": 3.55, "Voronoi_volume_A3": 11.9, "from_the_nearest_Cu_site_A": 0.02, "Bader_charge_e": 1.01, "moment_muB": 2.02}, "emptiest_Cu_site_before_it_was_emptied": {"neighbours_A": {"Cu": [2.53, 2.53, 2.53, 2.53, 2.53, 2.53, 2.53, 2.53, 2.53, 2.53, 2.53, 2.53]}, "next_atom_beyond_those_A": 3.58, "Voronoi_volume_A3": 11.4}, "nearest_atom_to_that_site_now_A": 2.45, "V_to_that_A": 5.04, "over_the_lowest_form_eV": {"r²SCAN": 0.03}}, {"form": "C", "V": {"neighbours_A": {"Cu": [2.52, 2.52, 2.52, 2.52, 2.56, 2.56, 2.61, 2.61, 2.61, 2.61, 2.64]}, "next_atom_beyond_those_A": 3.42, "Voronoi_volume_A3": 13.1, "from_the_nearest_Cu_site_A": 0.14, "Bader_charge_e": 1.01, "moment_muB": 2.14}, "emptiest_Cu_site_before_it_was_emptied": {"neighbours_A": {"Cu": [2.53, 2.53, 2.53, 2.53, 2.53, 2.53, 2.53, 2.53, 2.53, 2.53, 2.53, 2.53]}, "next_atom_beyond_those_A": 3.58, "Voronoi_volume_A3": 11.4}, "nearest_atom_to_that_site_now_A": 2.39, "V_to_that_A": 2.39, "over_the_lowest_form_eV": {"r²SCAN": 0.03}}, {"form": "D", "V": {"neighbours_A": {"Cu": [2.55, 2.55, 2.55, 2.55, 2.56, 2.56, 2.56, 2.56, 2.56, 2.56, 2.56, 2.56]}, "next_atom_beyond_those_A": 3.56, "Voronoi_volume_A3": 11.8, "from_the_nearest_Cu_site_A": 0.0, "Bader_charge_e": 1.01, "moment_muB": 2.01}, "emptiest_Cu_site_before_it_was_emptied": {"neighbours_A": {"Cu": [2.53, 2.53, 2.53, 2.53, 2.53, 2.53, 2.53, 2.53, 2.53, 2.53, 2.53, 2.53]}, "next_atom_beyond_those_A": 3.58, "Voronoi_volume_A3": 11.4}, "nearest_atom_to_that_site_now_A": 2.49, "V_to_that_A": 3.58, "over_the_lowest_form_eV": {"r²SCAN": 0.05}}], "lowest_form_over_the_lowest_state_of_V_here_eV": {"r²SCAN": 1.14, "PBEsol": 1.24, "RPBE": 0.99}, "main_hops": [{"hop": 1, "between_forms": ["C", "C"], "atoms_that_move_A": [["V", 2.26]], "V_at_the_top": {"neighbours_A": {"Cu": [2.4, 2.4, 2.4, 2.4, 2.75, 2.75, 2.75, 2.75]}, "next_atom_beyond_those_A": 3.28, "Voronoi_volume_A3": 14.9, "Bader_charge_e": 1.05, "moment_muB": 2.29}, "top_over_its_two_ends_eV": {"r²SCAN": [0.59, 0.59]}, "top_over_the_lowest_form_eV": {"r²SCAN": 0.62}}, {"hop": 2, "between_forms": ["D", "C"], "atoms_that_move_A": [["Cu", 2.43]], "Cu_at_the_top": {"neighbours_A": {"Cu": [2.33, 2.33, 2.35, 2.35, 2.68, 2.73, 2.75], "V": [2.71]}, "next_atom_beyond_those_A": 3.27, "Voronoi_volume_A3": 14.4, "Bader_charge_e": 0.01, "moment_muB": 0.03}, "top_over_its_two_ends_eV": {"r²SCAN": [0.71, 0.73]}, "top_over_the_lowest_form_eV": {"r²SCAN": 0.76}}], "lowest_route_in_any_direction": {"hops_in_a_repeat": 5, "repeat_A": 2.53, "highest_hop": 2, "migration_barrier_eV": {"r²SCAN": 0.76, "PBEsol": 0.79, "RPBE": 0.67}}}, {"defect": "V as an interstitial, or on a site beside an interstitial Cu atom", "not_calculated": "The learned potential put this defect's forms, and any routes that it found, over 1 eV above another's."}], "at_the_boundary": [{"defect": "V on a site", "searched": {"PET-MAD": {"starts": 22, "forms": 6}, "r²SCAN": {"forms": 5}}, "forms": [{"form": "A", "V": {"height_A": 0.0, "neighbours_A": {"Cu": [2.63, 2.63, 2.64, 2.64, 2.67, 2.67, 2.68, 2.68, 2.68, 2.68, 2.74, 2.74]}, "next_atom_beyond_those_A": 3.47, "Voronoi_volume_A3": 14.0, "from_the_nearest_Cu_site_A": 0.02, "Bader_charge_e": 1.02, "moment_muB": 2.38}, "over_the_lowest_form_eV": {"r²SCAN": 0.0}}, {"form": "B", "V": {"height_A": 1.41, "neighbours_A": {"Cu": [2.5, 2.5, 2.55, 2.61, 2.62, 2.64, 2.69, 2.69, 2.76, 2.77, 2.85, 3.07]}, "next_atom_beyond_those_A": 3.24, "Voronoi_volume_A3": 13.7, "from_the_nearest_Cu_site_A": 0.32, "Bader_charge_e": 1.04, "moment_muB": 2.29}, "over_the_lowest_form_eV": {"r²SCAN": 0.04}}], "lowest_form_over_the_lowest_state_of_V_here_eV": {"r²SCAN": 0.0, "PBEsol": 0.0, "RPBE": 0.0}}, {"defect": "V in place of Cu, with one Cu vacancy", "searched": {"PET-MAD": {"starts": 219, "forms": 181, "paths": 182}, "r²SCAN": {"forms": 13, "paths": 10, "further_tops_looked_at": 15}}, "forms": [{"form": "A", "V": {"height_A": 0.0, "neighbours_A": {"Cu": [2.61, 2.61, 2.7, 2.78, 2.79, 2.79, 2.8, 2.8, 2.8, 3.06, 3.06, 3.06, 3.06, 3.31, 3.32]}, "next_atom_beyond_those_A": 3.73, "Voronoi_volume_A3": 15.6, "from_the_nearest_Cu_site_A": 1.13, "Bader_charge_e": 1.02, "moment_muB": 2.6}, "emptiest_Cu_site_before_it_was_emptied": {"height_A": 1.13, "neighbours_A": {"Cu": [2.27, 2.4, 2.44, 2.44, 2.45, 2.45, 2.47, 2.62, 2.62, 2.7]}, "next_atom_beyond_those_A": 3.44, "Voronoi_volume_A3": 11.8}, "nearest_atom_to_that_site_now_A": 1.14, "V_to_that_A": 1.14, "over_the_lowest_form_eV": {"r²SCAN": 0.0}}, {"form": "B", "V": {"height_A": 1.25, "neighbours_A": {"Cu": [2.53, 2.58, 2.6, 2.64, 2.66, 2.69, 2.69, 2.76, 2.87, 2.95, 2.97, 3.01, 3.03, 3.13, 3.24]}, "next_atom_beyond_those_A": 3.7, "Voronoi_volume_A3": 14.4, "from_the_nearest_Cu_site_A": 0.56, "Bader_charge_e": 1.03, "moment_muB": 2.45}, "emptiest_Cu_site_before_it_was_emptied": {"height_A": 1.13, "neighbours_A": {"Cu": [2.27, 2.4, 2.44, 2.44, 2.45, 2.45, 2.47, 2.62, 2.62, 2.7]}, "next_atom_beyond_those_A": 3.44, "Voronoi_volume_A3": 11.8}, "nearest_atom_to_that_site_now_A": 1.78, "V_to_that_A": 2.04, "over_the_lowest_form_eV": {"r²SCAN": 0.17}}, {"form": "C", "V": {"height_A": 1.27, "neighbours_A": {"Cu": [2.55, 2.58, 2.59, 2.61, 2.63, 2.72, 2.75, 2.78, 2.88, 2.94, 2.95, 3.02, 3.18, 3.2]}, "next_atom_beyond_those_A": 3.36, "Voronoi_volume_A3": 14.7, "from_the_nearest_Cu_site_A": 0.45, "Bader_charge_e": 1.05, "moment_muB": 2.44}, "emptiest_Cu_site_before_it_was_emptied": {"height_A": 1.13, "neighbours_A": {"Cu": [2.27, 2.4, 2.44, 2.44, 2.45, 2.45, 2.47, 2.62, 2.62, 2.7]}, "next_atom_beyond_those_A": 3.44, "Voronoi_volume_A3": 11.8}, "nearest_atom_to_that_site_now_A": 1.74, "V_to_that_A": 2.61, "host_atoms_well_off_their_sites": 1, "over_the_lowest_form_eV": {"r²SCAN": 0.27}}, {"form": "D", "V": {"height_A": 1.01, "neighbours_A": {"Cu": [2.3, 2.49, 2.51, 2.52, 2.54, 2.57, 2.6, 2.6, 2.68, 2.71]}, "next_atom_beyond_those_A": 3.29, "Voronoi_volume_A3": 12.8, "from_the_nearest_Cu_site_A": 0.18, "Bader_charge_e": 0.99, "moment_muB": 2.08}, "emptiest_Cu_site_before_it_was_emptied": {"height_A": 1.13, "neighbours_A": {"Cu": [2.27, 2.4, 2.44, 2.44, 2.45, 2.45, 2.47, 2.62, 2.62, 2.7]}, "next_atom_beyond_those_A": 3.44, "Voronoi_volume_A3": 11.8}, "nearest_atom_to_that_site_now_A": 1.61, "V_to_that_A": 4.26, "over_the_lowest_form_eV": {"r²SCAN": 0.8}}, {"form": "E", "V": {"height_A": 1.01, "neighbours_A": {"Cu": [2.3, 2.49, 2.51, 2.51, 2.52, 2.54, 2.62, 2.62, 2.63, 2.68]}, "next_atom_beyond_those_A": 3.42, "Voronoi_volume_A3": 12.8, "from_the_nearest_Cu_site_A": 0.15, "Bader_charge_e": 0.98, "moment_muB": 2.09}, "emptiest_Cu_site_before_it_was_emptied": {"height_A": 1.13, "neighbours_A": {"Cu": [2.27, 2.4, 2.44, 2.44, 2.45, 2.45, 2.47, 2.62, 2.62, 2.7]}, "next_atom_beyond_those_A": 3.44, "Voronoi_volume_A3": 11.8}, "nearest_atom_to_that_site_now_A": 1.67, "V_to_that_A": 4.47, "over_the_lowest_form_eV": {"r²SCAN": 0.84}}], "lowest_form_over_the_lowest_state_of_V_here_eV": {"r²SCAN": 0.1, "PBEsol": 0.14, "RPBE": 0.13}, "main_hops": [{"hop": 1, "between_forms": ["one that isn't listed", "one that isn't listed"], "atoms_that_move_A": [["Cu", 1.36], ["Cu", 0.84]], "Cu_at_the_top": {"height_A": 0.08, "neighbours_A": {"Cu": [2.47, 2.52, 2.56, 2.59, 2.68, 2.73, 2.74, 2.76, 2.78, 2.99, 3.1]}, "next_atom_beyond_those_A": 3.21, "Voronoi_volume_A3": 14.4, "Bader_charge_e": 0.08, "moment_muB": 0.0}, "top_over_the_lowest_form_eV": {"r²SCAN": 0.85}}, {"hop": 2, "between_forms": ["one that isn't listed", "one that isn't listed"], "atoms_that_move_A": [["Cu", 2.17], ["V", 1.93]], "V_at_the_top": {"height_A": 1.07, "neighbours_A": {"Cu": [2.34, 2.46, 2.46, 2.58, 2.59, 2.6, 2.66, 2.78, 2.81, 2.88, 2.96, 3.11, 3.12]}, "next_atom_beyond_those_A": 3.71, "Voronoi_volume_A3": 13.2, "Bader_charge_e": 1.0, "moment_muB": 2.19}, "top_over_the_lowest_form_eV": {"r²SCAN": 0.92}}, {"hop": 3, "between_forms": ["B", "D"], "atoms_that_move_A": [["Cu", 2.19], ["V", 1.96]], "V_at_the_top": {"height_A": 1.12, "neighbours_A": {"Cu": [2.35, 2.44, 2.51, 2.56, 2.6, 2.61, 2.63, 2.74, 2.78, 2.88]}, "next_atom_beyond_those_A": 3.02, "Voronoi_volume_A3": 13.2, "Bader_charge_e": 0.99, "moment_muB": 2.21}, "top_over_its_two_ends_eV": {"r²SCAN": [0.76, 0.13]}, "top_over_the_lowest_form_eV": {"r²SCAN": 0.93}}, {"hop": 4, "between_forms": ["one that isn't listed", "one that isn't listed"], "atoms_that_move_A": [["Cu", 1.95], ["Cu", 1.91], ["Cu", 1.45], ["Cu", 0.98]], "Cu_at_the_top": {"height_A": 1.88, "neighbours_A": {"Cu": [2.39, 2.39, 2.41, 2.49, 2.49, 2.49, 2.49, 2.71, 2.8]}, "next_atom_beyond_those_A": 3.13, "Voronoi_volume_A3": 12.9, "Bader_charge_e": -0.02, "moment_muB": -0.0}, "top_over_the_lowest_form_eV": {"r²SCAN": 0.93}}, {"hop": 5, "between_forms": ["one that isn't listed", "one that isn't listed"], "atoms_that_move_A": [["Cu", 1.92], ["Cu", 1.9], ["Cu", 1.41], ["Cu", 0.86], ["Cu", 0.84]], "Cu_at_the_top": {"height_A": 1.34, "neighbours_A": {"Cu": [2.38, 2.39, 2.4, 2.42, 2.43, 2.52, 2.73, 2.75, 2.92]}, "next_atom_beyond_those_A": 3.02, "Voronoi_volume_A3": 12.9, "Bader_charge_e": 0.03, "moment_muB": -0.0}, "top_over_the_lowest_form_eV": {"r²SCAN": 1.01}}, {"hop": 6, "between_forms": ["C", "E"], "atoms_that_move_A": [["V", 2.7], ["Cu", 2.49], ["Cu", 0.93]], "V_at_the_top": {"height_A": 1.19, "neighbours_A": {"Cu": [2.39, 2.39, 2.43, 2.49, 2.52, 2.53, 2.58, 2.75, 2.84, 3.0, 3.05]}, "next_atom_beyond_those_A": 3.5, "Voronoi_volume_A3": 13.0, "Bader_charge_e": 0.96, "moment_muB": 2.14}, "top_over_its_two_ends_eV": {"r²SCAN": [0.82, 0.24]}, "top_over_the_lowest_form_eV": {"r²SCAN": 1.08}}], "lowest_route_along_[001]": {"highest_hop": 4, "migration_barrier_eV": {"r²SCAN": 0.93, "PBEsol": 0.81, "RPBE": 0.7}}, "lowest_route_along_[1-20]": {"hops_in_a_repeat": 10, "repeat_A": {"[001]": 1.79, "[1-20]": 4.0}, "highest_hop": 6, "migration_barrier_eV": {"r²SCAN": 1.08, "PBEsol": 0.99, "RPBE": 0.85}}}, {"defect": "V as an interstitial, or on a site beside an interstitial Cu atom", "searched": {"PET-MAD": {"starts": 152, "forms": 27, "paths": 907}, "r²SCAN": {"forms": 13, "paths": 9, "further_tops_looked_at": 35}}, "forms": [{"form": "A", "V": {"height_A": 0.0, "neighbours_A": {"Cu": [2.65, 2.65, 2.65, 2.65, 2.65, 2.72, 2.72, 2.72, 2.73, 2.76, 2.77, 2.8, 2.8]}, "next_atom_beyond_those_A": 3.48, "Voronoi_volume_A3": 14.2, "from_the_nearest_Cu_site_A": 0.05, "Bader_charge_e": 1.06, "moment_muB": 2.39}, "Cu_atom_farthest_off_a_site": {"height_A": 0.0, "neighbours_A": {"Cu": [2.28, 2.28, 2.34, 2.34, 2.35, 2.35, 2.35, 2.56, 2.84, 2.85], "V": [2.65]}, "next_atom_beyond_those_A": 3.65, "Voronoi_volume_A3": 10.5, "from_the_nearest_Cu_site_A": 2.01}, "V_to_that_A": 2.65, "host_atoms_well_off_their_sites": 1, "over_the_lowest_form_eV": {"r²SCAN": 0.0}}, {"form": "B", "V": {"height_A": 0.0, "neighbours_A": {"Cu": [2.63, 2.65, 2.65, 2.65, 2.65, 2.71, 2.71, 2.73, 2.73, 2.76, 2.76, 2.8, 2.8]}, "next_atom_beyond_those_A": 3.5, "Voronoi_volume_A3": 14.2, "from_the_nearest_Cu_site_A": 0.05, "Bader_charge_e": 1.06, "moment_muB": 2.39}, "Cu_atom_farthest_off_a_site": {"height_A": 0.0, "neighbours_A": {"Cu": [2.28, 2.28, 2.34, 2.34, 2.35, 2.35, 2.35, 2.57, 2.85, 2.85], "V": [2.63]}, "next_atom_beyond_those_A": 3.64, "Voronoi_volume_A3": 10.5, "from_the_nearest_Cu_site_A": 2.01}, "V_to_that_A": 2.63, "host_atoms_well_off_their_sites": 1, "over_the_lowest_form_eV": {"r²SCAN": 0.02}}, {"form": "C", "V": {"height_A": 1.09, "neighbours_A": {"Cu": [2.38, 2.42, 2.44, 2.45, 2.52, 2.55, 2.59, 2.61, 2.68, 2.76, 2.87]}, "next_atom_beyond_those_A": 3.28, "Voronoi_volume_A3": 12.5, "from_the_nearest_Cu_site_A": 0.24, "Bader_charge_e": 0.99, "moment_muB": 2.07}, "Cu_atom_farthest_off_a_site": {"height_A": 0.03, "neighbours_A": {"Cu": [2.24, 2.26, 2.35, 2.35, 2.38, 2.42, 2.51, 2.56], "V": [2.42]}, "next_atom_beyond_those_A": 2.94, "Voronoi_volume_A3": 10.6, "from_the_nearest_Cu_site_A": 1.9}, "V_to_that_A": 2.42, "host_atoms_well_off_their_sites": 1, "over_the_lowest_form_eV": {"r²SCAN": 0.66}}, {"form": "D", "V": {"height_A": 0.0, "neighbours_A": {"Cu": [2.3, 2.31, 2.42, 2.42, 2.42, 2.42, 2.47, 2.56, 2.58, 2.9, 2.91]}, "next_atom_beyond_those_A": 3.4, "Voronoi_volume_A3": 11.2, "from_the_nearest_Cu_site_A": 1.93, "Bader_charge_e": 0.92, "moment_muB": 1.86}, "over_the_lowest_form_eV": {"r²SCAN": 1.13}}], "lowest_form_over_the_lowest_state_of_V_here_eV": {"r²SCAN": 0.13, "PBEsol": 0.14, "RPBE": 0.13}, "main_hops": [{"hop": 1, "between_forms": ["C", "D"], "atoms_that_move_A": [["Cu", 2.15], ["V", 2.02]], "V_at_the_top": {"height_A": 0.19, "neighbours_A": {"Cu": [2.3, 2.38, 2.39, 2.42, 2.44, 2.46, 2.54, 2.59, 2.61, 2.73]}, "next_atom_beyond_those_A": 3.18, "Voronoi_volume_A3": 11.5, "Bader_charge_e": 0.95, "moment_muB": 1.86}, "top_over_its_two_ends_eV": {"r²SCAN": [0.66, 0.18]}, "top_over_the_lowest_form_eV": {"r²SCAN": 1.31}}, {"hop": 2, "between_forms": ["one that isn't listed", "D"], "atoms_that_move_A": [["Cu", 2.15], ["V", 2.01]], "V_at_the_top": {"height_A": 0.2, "neighbours_A": {"Cu": [2.3, 2.38, 2.4, 2.43, 2.44, 2.46, 2.55, 2.6, 2.6, 2.77]}, "next_atom_beyond_those_A": 3.19, "Voronoi_volume_A3": 11.6, "Bader_charge_e": 0.95, "moment_muB": 1.89}, "top_over_the_lowest_form_eV": {"r²SCAN": 1.31}}, {"hop": 3, "between_forms": ["one that isn't listed", "one that isn't listed"], "atoms_that_move_A": [["Cu", 2.37], ["V", 2.17]], "V_at_the_top": {"height_A": 0.0, "neighbours_A": {"Cu": [2.3, 2.3, 2.44, 2.46, 2.46, 2.62, 2.69, 2.7]}, "next_atom_beyond_those_A": 2.93, "Voronoi_volume_A3": 13.0, "Bader_charge_e": 1.0, "moment_muB": 2.12}, "top_over_the_lowest_form_eV": {"r²SCAN": 1.38}}, {"hop": 4, "between_forms": ["D", "A"], "atoms_that_move_A": [["Cu", 2.47], ["V", 2.22]], "V_at_the_top": {"height_A": 0.0, "neighbours_A": {"Cu": [2.35, 2.35, 2.37, 2.44, 2.45, 2.54, 2.54, 2.64, 2.65]}, "next_atom_beyond_those_A": 3.11, "Voronoi_volume_A3": 12.3, "Bader_charge_e": 1.0, "moment_muB": 1.97}, "top_over_its_two_ends_eV": {"r²SCAN": [0.33, 1.46]}, "top_over_the_lowest_form_eV": {"r²SCAN": 1.46}}], "lowest_route_along_[001]": {"hops_in_a_repeat": 4, "repeat_A": {"[001]": 3.58, "[1-20]": 0.0}, "highest_hop": 2, "migration_barrier_eV": {"r²SCAN": 1.31, "PBEsol": 1.15, "RPBE": 1.05}}, "lowest_route_along_[1-20]": {"hops_in_a_repeat": 5, "repeat_A": {"[001]": 1.79, "[1-20]": 4.0}, "highest_hop": 4, "migration_barrier_eV": {"r²SCAN": 1.46, "PBEsol": 1.36, "RPBE": 1.2}}}], "result": {"in the perfect crystal": {"carried_in_r²SCAN_by": "V in place of Cu, with one Cu vacancy", "activation_energy_eV": {"r²SCAN": 1.91, "PBEsol": 2.03, "RPBE": 1.66}}, "along [001]": {"carried_in_r²SCAN_by": "V in place of Cu, with one Cu vacancy", "activation_energy_eV": {"r²SCAN": 1.03, "PBEsol": 0.96, "RPBE": 0.84}}, "along [1-20]": {"carried_in_r²SCAN_by": "V in place of Cu, with one Cu vacancy", "activation_energy_eV": {"r²SCAN": 1.19, "PBEsol": 1.13, "RPBE": 0.99}}, "segregation_energy_eV_negative_if_bound": {"r²SCAN": -0.28, "PBEsol": -0.18, "RPBE": -0.17}, "easiest_top_over_the_lowest_state_in_the_perfect_crystal_eV": {"r²SCAN": 0.75, "PBEsol": 0.77, "RPBE": 0.67}, "easiest_direction_less_the_perfect_crystal_eV": {"r²SCAN": -0.88, "PBEsol": -1.08, "RPBE": -0.82}, "agreement": "The methods agree on the sign. In r²SCAN, PBEsol and RPBE the activation energy is lower along the boundary. They span 0.26 eV, or 24% of the largest.", "with_the_segregation_energy_counted": {"about": "That difference plus the segregation energy is the change in the activation energy of the flux of V, while it's dilute and in equilibrium with the perfect crystal. A strongly bound one soon fills its sites, and then gains less.", "easiest_direction_less_the_perfect_crystal_eV": {"r²SCAN": -1.16, "PBEsol": -1.26, "RPBE": -0.99}, "agreement": "The methods agree on the sign. In r²SCAN, PBEsol and RPBE that flux has a lower activation energy along the boundary. They span 0.27 eV, or 21% of the largest."}, "log10_rates": {"about": "The common logarithm of (kT/h) exp(−E/kT), per second, with that activation energy as E. The prefactor is assumed, and entropies and correlation are left out, so it may be off by a few powers of ten.", "at_100_C": {"easiest direction": {"r²SCAN": -1.0, "PBEsol": -0.1, "RPBE": 1.5, "spread": 2.5}, "perfect crystal": {"r²SCAN": -12.9, "PBEsol": -14.5, "RPBE": -9.5, "spread": 5.0}}, "at_400_C": {"easiest direction": {"r²SCAN": 5.4, "PBEsol": 6.0, "RPBE": 6.9, "spread": 1.5}, "perfect crystal": {"r²SCAN": -1.2, "PBEsol": -2.1, "RPBE": 0.7, "spread": 2.8}}}}, "structures": {"of": "V in place of Cu, with one Cu vacancy, at the boundary, relaxed in r²SCAN", "cell_A": [[10.727, 0.0, 0.0], [3.5757, 7.9954, 0.0], [0.0, 0.0, 24.6857]], "boundary_at_z_A": 12.34, "symbols": "Cu Cu Cu Cu Cu Cu Cu Cu Cu Cu Cu Cu Cu Cu Cu Cu Cu Cu Cu Cu Cu Cu Cu Cu Cu Cu Cu Cu Cu Cu Cu Cu Cu Cu Cu Cu Cu Cu Cu Cu Cu Cu Cu Cu Cu Cu Cu Cu Cu Cu Cu Cu Cu Cu Cu Cu Cu Cu Cu Cu Cu Cu Cu Cu Cu Cu Cu Cu Cu Cu Cu Cu Cu Cu Cu Cu Cu Cu Cu Cu Cu Cu Cu Cu Cu Cu Cu Cu Cu Cu Cu Cu Cu Cu Cu Cu Cu Cu Cu Cu Cu Cu Cu Cu Cu Cu Cu Cu Cu Cu Cu Cu Cu Cu Cu Cu Cu Cu Cu Cu Cu Cu Cu Cu Cu Cu Cu Cu Cu Cu Cu Cu Cu Cu Cu Cu Cu Cu Cu Cu Cu Cu Cu Cu Cu Cu Cu Cu Cu Cu Cu Cu Cu Cu Cu Cu Cu Cu Cu Cu Cu Cu Cu Cu Cu Cu Cu Cu Cu Cu Cu Cu Cu Cu Cu Cu Cu Cu V", "lowest_form_A": [[-0.89, 3.9, 0.0], [0.89, 2.36, 1.13], [2.68, 0.77, 1.67], [2.68, 0.77, 23.01], [0.89, 2.36, 23.55], [2.68, 3.9, 0.0], [4.47, 2.36, 1.13], [6.26, 0.77, 1.67], [6.26, 0.77, 23.01], [4.47, 2.36, 23.55], [0.89, 7.9, 0.0], [2.68, 6.36, 1.13], [4.47, 4.77, 1.67], [4.47, 4.77, 23.01], [2.68, 6.36, 23.55], [6.26, 3.9, 0.0], [8.04, 2.36, 1.13], [9.83, 0.77, 1.67], [9.83, 0.77, 23.01], [8.04, 2.36, 23.55], [4.47, 7.9, 0.0], [6.26, 6.36, 1.13], [8.04, 4.77, 1.67], [8.04, 4.77, 23.01], [6.26, 6.36, 23.55], [8.04, 7.9, 0.0], [9.83, 6.36, 1.13], [11.62, 4.77, 1.67], [11.62, 4.77, 23.01], [9.83, 6.36, 23.55], [-0.89, 3.21, 2.57], [0.89, 1.57, 3.41], [0.89, 3.99, 4.18], [-0.88, 2.4, 5.0], [0.89, 0.79, 5.8], [0.9, 3.19, 6.62], [2.64, 1.59, 7.44], [0.89, -0.0, 8.24], [0.89, 2.4, 9.12], [2.58, 0.8, 9.92], [-0.83, 3.19, 10.81], [2.89, -0.09, 12.34], [-0.83, 3.18, 13.88], [2.59, 0.79, 14.76], [0.89, 2.39, 15.56], [0.89, -0.0, 16.44], [2.64, 1.59, 17.25], [0.89, 3.19, 18.06], [0.89, 0.79, 18.88], [-0.88, 2.4, 19.68], [0.89, 3.99, 20.5], [0.89, 1.57, 21.27], [-0.89, 3.21, 22.11], [2.68, 3.21, 2.57], [4.47, 1.57, 3.42], [4.46, 3.99, 4.17], [2.67, 2.39, 5.0], [4.45, 0.8, 5.8], [4.45, 3.19, 6.59], [6.25, 1.6, 7.4], [4.43, 0.02, 8.2], [4.43, 2.41, 8.97], [6.25, 0.79, 9.78], [2.61, 3.19, 10.81], [4.46, 1.62, 11.21], [6.23, 0.06, 12.34], [4.46, 1.62, 13.47], [2.61, 3.19, 13.87], [6.25, 0.79, 14.91], [4.43, 2.41, 15.72], [4.43, 0.01, 16.49], [6.25, 1.6, 17.29], [4.45, 3.19, 18.1], [4.45, 0.8, 18.88], [2.67, 2.39, 19.69], [4.46, 3.99, 20.51], [4.46, 1.57, 21.27], [2.68, 3.21, 22.11], [0.89, 7.21, 2.57], [2.68, 5.57, 3.41], [2.68, 7.99, 4.17], [0.9, 6.4, 4.99], [2.68, 4.79, 5.81], [2.69, 7.2, 6.58], [4.46, 5.58, 7.39], [2.66, 3.99, 8.24], [2.7, 6.44, 8.96], [4.46, 4.76, 9.8], [0.86, 7.2, 10.62], [2.69, 5.63, 11.2], [4.49, 4.07, 12.34], [2.69, 5.62, 13.48], [0.86, 7.2, 14.06], [4.46, 4.76, 14.89], [2.7, 6.43, 15.72], [2.66, 3.99, 16.44], [4.46, 5.58, 17.29], [2.69, 7.2, 18.11], [2.68, 4.79, 18.88], [0.9, 6.4, 19.7], [2.68, 7.99, 20.52], [2.68, 5.57, 21.27], [0.89, 7.21, 22.12], [6.26, 3.21, 2.57], [8.05, 1.58, 3.42], [8.05, 3.99, 4.18], [6.26, 2.4, 4.99], [8.06, 0.8, 5.81], [8.06, 3.19, 6.59], [9.87, 1.59, 7.44], [8.07, 0.02, 8.21], [8.08, 2.41, 8.97], [9.93, 0.79, 9.93], [6.26, 3.19, 10.67], [8.05, 1.61, 11.21], [9.64, -0.08, 12.34], [8.04, 1.61, 13.47], [6.25, 3.19, 14.02], [9.93, 0.78, 14.75], [8.08, 2.4, 15.72], [8.07, 0.02, 16.47], [9.87, 1.59, 17.24], [8.06, 3.19, 18.09], [8.06, 0.8, 18.88], [6.26, 2.4, 19.69], [8.05, 3.99, 20.51], [8.05, 1.58, 21.27], [6.26, 3.2, 22.11], [4.47, 7.2, 2.57], [6.26, 5.57, 3.41], [6.25, 7.99, 4.17], [4.47, 6.39, 4.98], [6.25, 4.78, 5.8], [6.24, 7.2, 6.58], [8.04, 5.59, 7.39], [6.25, 3.98, 8.21], [6.23, 6.42, 8.96], [8.06, 4.75, 9.78], [4.49, 7.23, 10.86], [6.28, 5.59, 11.2], [8.04, 4.05, 12.34], [6.28, 5.59, 13.48], [4.49, 7.23, 13.83], [8.06, 4.74, 14.91], [6.23, 6.42, 15.72], [6.25, 3.98, 16.48], [8.04, 5.59, 17.3], [6.24, 7.19, 18.11], [6.25, 4.78, 18.88], [4.47, 6.39, 19.7], [6.25, 7.99, 20.52], [6.26, 5.57, 21.27], [4.47, 7.2, 22.12], [8.05, 7.21, 2.57], [9.83, 5.57, 3.42], [9.83, 8.0, 4.17], [8.04, 6.4, 4.99], [9.84, 4.8, 5.81], [9.83, 7.21, 6.57], [11.63, 5.61, 7.39], [9.86, 3.99, 8.23], [9.83, 6.42, 8.92], [11.61, 4.79, 9.8], [8.05, 7.2, 10.58], [9.79, 5.64, 11.21], [11.6, 4.31, 12.34], [9.79, 5.63, 13.48], [8.05, 7.2, 14.1], [11.61, 4.79, 14.89], [9.83, 6.42, 15.76], [9.85, 3.98, 16.46], [11.63, 5.6, 17.29], [9.83, 7.21, 18.11], [9.84, 4.8, 18.87], [8.04, 6.4, 19.7], [9.83, 8.0, 20.52], [9.84, 5.57, 21.27], [8.05, 7.2, 22.12], [0.9, 1.61, 12.35]], "top_of_the_easiest_route_A": [[-0.89, 3.9, 0.0], [0.89, 2.36, 1.13], [2.68, 0.77, 1.67], [2.68, 0.77, 23.01], [0.89, 2.36, 23.55], [2.68, 3.9, 0.0], [4.47, 2.36, 1.13], [6.26, 0.77, 1.67], [6.26, 0.77, 23.01], [4.47, 2.36, 23.55], [0.89, 7.9, 0.0], [2.68, 6.36, 1.13], [4.47, 4.77, 1.67], [4.47, 4.77, 23.01], [2.68, 6.36, 23.55], [6.26, 3.9, 0.0], [8.04, 2.36, 1.13], [9.83, 0.77, 1.67], [9.83, 0.77, 23.01], [8.04, 2.36, 23.55], [4.47, 7.9, 0.0], [6.26, 6.36, 1.13], [8.04, 4.77, 1.67], [8.04, 4.77, 23.01], [6.26, 6.36, 23.55], [8.04, 7.9, 0.0], [9.83, 6.36, 1.13], [11.62, 4.77, 1.67], [11.62, 4.77, 23.01], [9.83, 6.36, 23.55], [-0.9, 3.21, 2.57], [0.89, 1.58, 3.42], [0.88, 4.0, 4.17], [-0.9, 2.41, 4.99], [0.88, 0.8, 5.81], [0.88, 3.22, 6.58], [2.66, 1.62, 7.4], [0.87, 0.02, 8.23], [0.88, 2.44, 9.0], [2.65, 0.78, 9.8], [-0.92, 3.3, 10.65], [2.81, -0.04, 12.4], [0.9, 0.73, 13.74], [-0.75, 2.57, 13.2], [2.9, 0.63, 14.91], [0.88, 2.49, 15.44], [0.91, 0.01, 16.35], [2.66, 1.59, 17.23], [0.92, 3.16, 18.04], [0.9, 0.76, 18.86], [-0.86, 2.38, 19.69], [0.91, 3.97, 20.5], [0.9, 1.56, 21.27], [-0.89, 3.2, 22.11], [2.68, 3.21, 2.57], [4.46, 1.58, 3.42], [4.46, 4.0, 4.17], [2.67, 2.41, 4.99], [4.46, 0.81, 5.81], [4.46, 3.22, 6.58], [6.24, 1.63, 7.39], [4.47, 0.01, 8.22], [4.44, 2.45, 8.95], [6.24, 0.85, 9.78], [2.68, 3.28, 10.63], [4.38, 1.68, 11.25], [6.28, 0.2, 12.2], [4.65, 1.46, 13.5], [2.52, 2.54, 13.24], [6.27, 0.66, 15.01], [4.48, 2.39, 15.73], [4.51, -0.06, 16.56], [6.26, 1.58, 17.34], [4.44, 3.19, 18.09], [4.46, 0.78, 18.9], [2.67, 2.37, 19.69], [4.46, 3.98, 20.51], [4.46, 1.56, 21.28], [2.68, 3.2, 22.11], [0.89, 7.21, 2.57], [2.68, 5.58, 3.42], [2.67, 8.0, 4.18], [0.89, 6.41, 5.0], [2.67, 4.81, 5.8], [2.67, 7.21, 6.62], [4.45, 5.61, 7.42], [2.65, 4.03, 8.2], [2.65, 6.42, 9.05], [4.43, 4.82, 9.84], [0.84, 7.23, 10.69], [2.61, 5.67, 11.47], [4.45, 4.02, 12.41], [2.31, 4.89, 13.86], [0.73, 6.96, 13.8], [4.5, 4.74, 14.92], [2.7, 6.41, 15.64], [2.64, 3.99, 16.37], [4.46, 5.59, 17.27], [2.71, 7.18, 18.07], [2.68, 4.77, 18.86], [0.92, 6.38, 19.69], [2.69, 7.98, 20.51], [2.68, 5.56, 21.27], [0.9, 7.2, 22.11], [6.26, 3.21, 2.57], [8.04, 1.58, 3.42], [8.04, 4.0, 4.17], [6.25, 2.41, 4.98], [8.03, 0.81, 5.81], [8.03, 3.22, 6.57], [9.82, 1.62, 7.4], [8.02, 0.01, 8.22], [8.03, 2.46, 8.95], [9.82, 0.82, 9.8], [6.22, 3.24, 10.68], [8.07, 1.72, 11.23], [9.65, 0.11, 12.33], [7.86, 1.52, 13.51], [6.26, 3.19, 14.09], [9.63, 0.71, 14.91], [8.04, 2.38, 15.77], [8.03, -0.07, 16.53], [9.88, 1.57, 17.25], [8.07, 3.17, 18.13], [8.07, 0.78, 18.9], [6.25, 2.39, 19.71], [8.06, 3.98, 20.52], [8.06, 1.57, 21.27], [6.26, 3.2, 22.12], [4.47, 7.21, 2.57], [6.25, 5.58, 3.42], [6.25, 8.0, 4.18], [4.46, 6.41, 5.0], [6.25, 4.81, 5.81], [6.25, 7.21, 6.61], [8.04, 5.61, 7.43], [6.24, 4.03, 8.23], [6.25, 6.43, 9.0], [8.05, 4.83, 9.89], [4.42, 7.21, 10.71], [6.21, 5.64, 11.3], [8.02, 4.04, 12.39], [4.18, 6.45, 13.15], [8.17, 4.67, 14.89], [6.32, 6.36, 15.78], [6.28, 3.97, 16.51], [8.08, 5.54, 17.32], [6.24, 7.18, 18.1], [6.25, 4.77, 18.89], [4.46, 6.37, 19.69], [6.25, 7.97, 20.52], [6.26, 5.56, 21.27], [4.47, 7.2, 22.12], [8.04, 7.21, 2.57], [9.83, 5.58, 3.42], [9.83, 8.0, 4.19], [8.04, 6.4, 5.0], [9.82, 4.81, 5.8], [9.82, 7.2, 6.61], [11.6, 5.62, 7.42], [9.82, 4.03, 8.21], [9.81, 6.42, 9.08], [11.58, 4.86, 9.82], [8.06, 7.22, 10.71], [9.8, 5.71, 11.73], [11.6, 4.09, 12.14], [8.43, 6.9, 13.73], [6.38, 5.57, 13.57], [10.58, 4.68, 14.22], [9.83, 6.35, 15.76], [9.88, 3.94, 16.5], [11.65, 5.55, 17.24], [9.85, 7.17, 18.14], [9.87, 4.76, 18.89], [8.05, 6.38, 19.7], [9.84, 7.98, 20.52], [9.85, 5.57, 21.27], [8.05, 7.2, 22.11], [0.9, 1.64, 11.45]]}, "run_times": ["search for forms and paths on the learned potential PET-MAD, 28 runs (107 to 181 atoms): 1 to 4,017 s each on 8 vCPUs (AMD EPYC, AMD EPYC 9755, Intel Xeon).", "search for forms and paths on the learned potential PET-MAD, 2 runs (179 to 181 atoms): 2,728 to 4,634 s each on 16 vCPUs (AMD EPYC 9755).", "force constants on the learned potential PET-MAD, from which DFT's optimiser starts, 32 runs (179 to 181 atoms): 61 to 310 s each on 8 vCPUs (AMD EPYC 9755).", "r²SCAN relaxations of forms, paths and saddles in the DFT code, 41 runs (179 to 181 atoms): 13 to 187 s each on one H100.", "r²SCAN single point, with a search for lower electronic states, in the DFT code, 28 runs (107 to 181 atoms): 31 to 146 s each on one H100.", "PBEsol stresses of the perfect crystal, for its lattice, in the DFT code (1 atoms): 4 s on 16 vCPUs (AMD EPYC).", "PBEsol single point, with a search for lower electronic states, in the DFT code, 15 runs (107 to 181 atoms): 20 to 33 s each on one H100.", "RPBE stresses of the perfect crystal, for its lattice, in the DFT code (1 atoms): 5 s on 16 vCPUs (AMD EPYC).", "RPBE single point, with a search for lower electronic states, in the DFT code, 15 runs (107 to 181 atoms): 22 to 40 s each on one H100.", "r²SCAN single point, with a search for lower electronic states, in the DFT code, 2 runs (108 to 180 atoms): 371 to 819 s each on 16 vCPUs (AMD EPYC).", "PBEsol single point, with a search for lower electronic states, in the DFT code (180 atoms): 609 s on 16 vCPUs (AMD EPYC).", "RPBE single point, with a search for lower electronic states, in the DFT code (180 atoms): 500 s on 16 vCPUs (AMD EPYC).", "r²SCAN relaxations of forms, paths and saddles in the DFT code, 17 runs (107 to 108 atoms): 295 to 1,580 s each on 8 vCPUs (AMD EPYC 9755).", "PBEsol single point, with a search for lower electronic states, in the DFT code (108 atoms): 311 s on 8 vCPUs (AMD EPYC).", "RPBE single point, with a search for lower electronic states, in the DFT code (108 atoms): 339 s on 8 vCPUs (AMD EPYC)."]}